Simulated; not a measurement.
{"formula": "ThAu2Ge2", "space_group": "I4/mmm", "property": "surface energy and work function", "of": {"face": "(1 0 1)", "terminations": ["Au, with Ge at 0.54 Å beneath it as cut", "Th, with Au at 1.02 Å beneath it as cut"]}, "method": {"name": "r²SCAN on a slab", "program": "dft", "known_error": "In our r²SCAN tests, work functions were 0.2 eV too low on average and up to 0.7 (37 faces of 16 crystals), and five elements' mean surface energies within 21% of measurement; compounds' are untested."}, "notes": ["The surface stress is rough: in our test on one face of a metal, it went from 0.8 to 1.9 N/m with the mesh and the thickness.", "The cut breaks 16.0 Th–Au (3.40 Å), 16.0 Th–Ge (3.37 Å), 8.0 Au–Au (3.15 Å) and 8.0 Au–Ge (2.62 Å) bonds per nm², for the two new faces together.", "The slab's two sides differ, so its energy and stress are their means, and any pair of numbers is in the order of the terminations.", "The slab is bare and stoichiometric. A learned potential (PET-OMat) chose its cut and starting positions, from which r²SCAN relaxed it, with its middle held. A reconstruction may have been missed, and no other thickness was tried.", "The values leave out spin–orbit coupling."], "caution": "Some of these results are doubtful; see the notes after them.", "structure": {"cell": {"a": 4.454, "c": 10.298}, "sites": [["Th", "2a", 0, 0, 0], ["Au", "4d", 0, 0.5, 0.25], ["Ge", "4e", 0, 0, 0.3831]], "relaxed_in": "r²SCAN", "starting_structure": "a calculated one from the Materials Project", "slab": {"atoms": 20, "thickness_A": 16.4, "surface_cell": {"a": 4.45, "b": 6.04, "gamma": 111.7}}}, "values": {"mean_surface_energy_J_per_m2": 0.86, "work_function_eV": [4.6, 3.06], "mean_tensile_surface_stress_averaged_over_directions_N_per_m": 0.8, "outer_atoms_move_out_from_slab_middle_A": [{"Au": -0.48}, {"Th": -0.63}]}, "ground_state": {"method": "r²SCAN", "program": "dft", "energy_above_hull_meV_per_atom": 72, "magnetic_order": "none"}, "notes_on_the_results": {"notes": ["Relaxing moves Ge atoms by up to 1.2 Å, so the values are of a face that has rearranged, and may no longer end as it was cut."]}, "run_times": {"this_property": ["The learned potential PET-OMat, first guess at the structure, which DFT may not use (5 atoms): 7 s on 4 vCPUs (AMD EPYC).", "The learned potential PET-OMat, screening and relaxations of candidate slabs, 3 runs (at most 112 atoms): from 35 s (1 face) to 4.8 min (12 faces) on 16 vCPUs (AMD EPYC), summing to 6.2 min.", "r²SCAN relaxation in a fixed cell, 3 runs (cell with vacuum): from 79 s (30 atoms, 36 k-points, 7 steps) to 3.0 min (30 atoms, 45 k-points, 8 steps) on 16 vCPUs (Intel Xeon), summing to 6.7 min.", "r²SCAN single point, 4 runs: from 24 s (10 atoms, 1,053 k-points) to 2.2 min (30 atoms, 91 k-points, cell with vacuum) on 16 vCPUs (Intel Xeon), summing to 5.2 min.", "r²SCAN single point, 2 runs (5 atoms): 1.8 min (2,704 k-points) and 2.6 min (2,184 k-points) on 4 vCPUs (Intel Xeon).", "Together these used 5.1 vCPU-hours.", "These runs were for 3 cuts of its faces together."]}}